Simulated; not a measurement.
{"formula": "NaYCl4", "space_group": "P2/c", "property": "Bader charges", "method": {"name": "r²SCAN+rVV10, with Bader's analysis of the density", "program": "our DFT code", "known_error": "In our tests on over 100 crystals, our DFT code's and VASP's mean charges of an element differed by 0.01 e in the median, and by about 0.3 e at most, in perchlorates, where our DFT code's match a calculation with all the electrons."}, "notes": ["A Bader charge is not an oxidation state: in a salt it's usually smaller, and in an alloy it also counts how the atoms share the space.", "Our own script averages the atoms' charges, and gives any maximum of the density on a bond between two like atoms of a non-metal or metalloid to those atoms.", "The remaining notes are on the crystal's structure and ground state.", "The gap of a halide in r²SCAN+rVV10 is typically 25 to 35% too narrow, by our tests."], "caution": "The crystal's structure or ground state is in some doubt; see the notes after the results.", "structure": {"cell": {"a": 6.253, "b": 7.593, "c": 6.736, "beta": 91.2}, "sites": [["Na", "2e", 0, 0.145, 0.25], ["Y", "2f", 0.5, 0.6595, 0.25], ["Cl", "4g", 0.2457, 0.1182, 0.5871], ["Cl", "4g", 0.2678, 0.3959, 0.0716]], "relaxed_in": "r²SCAN+rVV10", "starting_structure": "a guess, made by putting other elements into another crystal's structure, and relaxing or resizing it with learned potentials"}, "values": {"mean_charges_e": {"Na": 0.89, "Y": 2.19, "Cl": -0.77}, "mean_basin_volumes_Å3": {"Na": 9.2, "Y": 14.1, "Cl": 33.9}}, "ground_state": {"method": "r²SCAN+rVV10", "program": "our DFT code", "energy_above_hull_meV_per_atom": 9, "magnetic_order": "none"}, "notes_on_the_results": {"notes": ["The remaining notes are on the crystal's structure and ground state.", "The crystal lies 9 meV per atom above another structure of this formula, one from the Materials Project in space group P-1."]}, "run_times": {"this_property": ["Our DFT code, r²SCAN+rVV10 single point with Bader charges (12 atoms, 120 k-points): 14 s on 16 vCPUs (Intel Xeon)."]}}